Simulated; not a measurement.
{"formula": "Y3Ir2Au", "space_group": "P4/mmm", "property": "plasma frequency and Fermi velocity", "method": {"name": "r²SCAN", "program": "The DFT code and BoltzTraP2 26.3.1", "known_error": "In our tests on 28 metals, its plasma frequencies missed the measured ones by 13% in the median and were mostly too high, most of all in the magnets Fe and FeSn, at 1.7 and 2.6 times the measured."}, "notes": ["BoltzTraP2 interpolated the bands from 1020 irreducible k-points. The sums over the Fermi surface are at 300 K, without spin–orbit coupling. The plasma frequency is Drude's, unscreened. All electrons are taken to have one mean free path λ, which isn't calculated. Correlations that make electrons heavier are left out.", "These are the figures of the magnetic order that is given, and can change much with that order."], "caution": "The crystal's structure or ground state is in some doubt; see the notes after the results.", "structure": {"cell": {"a": 3.418, "c": 10.776}, "sites": [["Y", "1a", 0, 0, 0], ["Y", "2g", 0, 0, 0.3188], ["Ir", "2h", 0.5, 0.5, 0.1625], ["Au", "1d", 0.5, 0.5, 0.5]], "relaxed_in": "r²SCAN", "starting_structure": "a calculated one from the Alexandria database"}, "values": {"plasma_frequency_eV": 4.88, "rms_fermi_velocity_1e5_m_per_s": 6.85, "resistivity_times_mean_free_path_1e-16_ohm_m2": 15.1, "lowest_plasma_frequency_eV": 4.71, "highest_plasma_frequency_eV": 5.19, "resistivity_times_mean_free_path_along_best_axis_1e-16_ohm_m2": 14.0, "resistivity_times_mean_free_path_along_worst_axis_1e-16_ohm_m2": 15.7}, "ground_state": {"method": "r²SCAN", "program": "dft", "energy_above_hull_meV_per_atom": 4, "magnetic_order": "antiferromagnetic", "kind_of_order_is_decided_in_this_method": false}, "notes_on_the_results": {"notes": ["The plasma frequency is 4.71 eV in the ab plane and 5.19 along c, with a root mean square of 4.88. On their own k-mesh, these sums have 0.41 states per eV and atom at the Fermi level.", "The resistivity times λ is 15.7 × 10⁻¹⁶ Ω m² in the ab plane and 14.0 along c, with a harmonic mean of 15.1.", "The remaining notes are on the crystal's structure and ground state.", "The magnetic order is undecided, since the lowest states are too close to rank with confidence. DFT often gives a metal weak moments that the real one lacks, so this one's may not be real."]}, "run_times": {"this_property": ["r²SCAN single point with band energies, 8 runs (6 atoms, 726 k-points, spin-polarised): from 16 s (bands at 164 k-points) to 28 s (bands at 510 k-points) on 16 vCPUs (AMD EPYC), summing to 3.2 min.", "BoltzTraP2, band interpolation and Boltzmann transport, 4 runs (6 atoms): from 21 s (10 bands, 385 irreducible k-points) to 29 s (14 bands, 164 irreducible k-points) on 4 vCPUs, summing to 96 s.", "Together these used 57 vCPU-minutes."]}}